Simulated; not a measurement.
{"formula": "Cr(PO4)F", "space_group": "P-1", "property": "refractive index and optical absorption", "method": {"name": "r²SCAN+U by independent particles, moved to HSE06's gap, without excitons, local fields, phonons or spin–orbit coupling", "program": "dft", "known_error": "We have no test on magnets, and in our tests on 54 other crystals with direct gaps over 1.2 eV, it missed the refractive index measured below the gap by 3% on average."}, "notes": ["HSE06 can hold up moments and open a false gap in a compound that is really a metal, as many with one d electron or a mixed valence are.", "The onsets share the error of HSE06's gap. In our tests on 44 magnetic insulators of 3d metals, HSE06 missed the measured gap, mostly an edge of absorption, by 0.7 eV on average, and was usually too wide.", "Coordinates of k are in the reciprocal axes of the conventional cell.", "The remaining notes are on the crystal's structure and ground state.", "r²SCAN+U can choose the wrong magnetic order, or give one to a crystal that really has none."], "caution": "Some of these results are doubtful; see the notes after them.", "structure": {"cell": {"a": 5.057, "b": 5.091, "c": 7.16, "alpha": 107.14, "beta": 109.05, "gamma": 96.7}, "sites": [["Cr", "1a", 0, 0, 0], ["Cr", "1b", 0, 0, 0.5], ["P", "2i", 0.3268, 0.6465, 0.2621], ["O", "2i", 0.1266, 0.6833, 0.3853], ["O", "2i", 0.2592, 0.7961, 0.0993], ["O", "2i", 0.2949, 0.334, 0.1456], ["O", "2i", 0.3627, 0.2293, 0.5789], ["F", "2i", 0.1136, 0.9404, 0.7633]], "relaxed_in": "r²SCAN+U (U = 1 eV on Cr)", "starting_structure": "a calculated one from the Materials Project"}, "values": {"refractive_index_at_long_wavelengths": 2.36, "electronic_permittivity": 5.59, "refractive_index_at_589_nm": 2.85, "refractive_index_at_589_nm_by_polarisation": {"at 13° from c": 2.13, "nearly perpendicular to the ac plane": 2.93, "at 7° from a": 3.36}, "birefringence_at_long_wavelengths": 0.622, "birefringence_at_589_nm": 1.221, "abbe_number": null, "onset_of_direct_absorption_at_1_per_μm_eV": 1.53, "onset_above_band_gap_eV": 0.0, "onset_of_direct_absorption_at_10_per_μm_eV": 1.68, "direct_absorption_at_589_nm_per_μm": 23, "efficiency_of_an_ideal_solar_cell_0.5_μm_thick_by_direct_absorption_percent": 31.6}, "ground_state": {"method": "r²SCAN+U", "program": "dft", "energy_above_hull_meV_per_atom": 45, "magnetic_order": "ferromagnetic"}, "notes_on_the_results": {"notes": ["Every transition is moved up by 1.29 eV, which makes the least direct gap 1.53 eV, as in HSE06. That is also its band gap, to within 0.02 eV.", "The transition across r²SCAN+U's least direct gap, at a point near k = (0.04, 0.04, 0.22), is weak: its Kane energy 2|p|²/m is 0.04 eV, as a mean over polarisations. No transition at that point up to 3.0 eV higher has a mean Kane energy of 1 eV.", "The polarisations' onsets lie close together: their spread, from where one reaches 1 per μm to where all do, is 0.06 eV.", "Up to 9 eV, the mean ε₂, smoothed by 0.1 eV, has peaks of 7.7 at 2.3 eV, 2.9 at 5.0 eV and 2.8 at 7.0 eV.", "Light of 589 nm lies above the direct gap, so the index there is the real part of a complex one, which we haven't tested and which can change fast with the wavelength. The mean index doesn't rise from 656 nm to 486, where it is 3.00 and 1.70, so it has no Abbe number.", "Sunlight (AM1.5G) offers 28.2 mA/cm² above the band gap of 1.52 eV, of which a film 500 nm thick on a mirror, with no reflection at its front, absorbs 27.9. With only the radiative loss of a perfect absorber with that gap, a film's efficiency would be 31.6%. That is as uncertain as the absorption near the edge.", "The shift exceeds the gap that it corrects, so the strength of the absorption near the edge is uncertain. Where that absorption is strong, the index is uncertain too, even at long wavelengths. In a magnet one shift for all transitions is crude, and those within an ion's own shell, which colour many such crystals, are missing.", "The remaining notes are on the crystal's structure and ground state.", "The gap depends on the magnetic order: on the k-points of the final runs in r²SCAN+U, an order with opposed spins at +4.5 meV per Cr has a gap about 0.5 eV wider than the given order's.", "In our tests on oxides of tetravalent or pentavalent Cr, so narrow a gap in r²SCAN with a U was typically a quarter of HSE06's. So it may be several times too narrow, though the only one that we could set against measurement was too wide."]}, "run_times": {"this_property": ["HSE06 single point with band energies (14 atoms, 48 k-points, bands at 9 k-points, spin-polarised): 45 s on 16 vCPUs (AMD EPYC).", "r²SCAN+U single point with independent-particle optics (14 atoms, 360 k-points, 100 bands, k·p interpolation between the k-points, spin-polarised): 79 s on 16 vCPUs (AMD EPYC).", "r²SCAN+U single point with independent-particle optics (14 atoms, 360 k-points, 1 k-point for the optics, 27 empty bands, spin-polarised): 64 s on 16 vCPUs (AMD EPYC).", "Together these used 50 vCPU-minutes."]}}